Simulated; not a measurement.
{"formula": "Ca3Sn2S7", "space_group": "Pbam", "property": "Mössbauer parameters", "of": {"nucleus": "119Sn"}, "method": {"name": "r²SCAN", "program": "dft", "known_error": "In our tests its isomer shifts missed 27 measured ones by 0.12 mm/s on average, and its splittings were typically a quarter off, and too large for tin(II)."}, "notes": ["The parameters are for atoms at rest. Velocities are for the γ ray of 23.87 keV. The splitting has the sign of eQVzz, for the excited level's tabulated quadrupole moment Q of −132 mb (Stone, IAEA, INDC(NDS)-0833, 2021).", "The isomer shift is against CaSnO₃ or SnO₂, from the density at the nucleus by a straight line that is fitted to the measured shifts of 27 sites. How well it ranks similar crystals hasn't been tested.", "Spin–orbit coupling is left out, which can move the gradients at and beside Sn. In our tests it moved some heavy elements' by next to nothing, and Bi's in Bi₂Se₃ by over half."], "caution": "The crystal's structure or ground state is in some doubt; see the notes after the results.", "values": {"sites": {"Sn": {"isomer_shift_mm_per_s": 1.27, "quadrupole_splitting_mm_per_s": 0.68, "Vzz_1e21_V_per_m2": -7.9, "asymmetry": 0.51, "Vzz_axis": "towards a neighbouring S"}}}, "structure": {"cell": {"a": 11.305, "b": 12.496, "c": 3.857}, "sites": [["Ca", "2a", 0, 0, 0], ["Ca", "4g", 0.1132, 0.3469, 0], ["Sn", "4h", 0.2146, 0.6052, 0.5], ["S", "2d", 0, 0.5, 0.5], ["S", "4g", 0.1435, 0.7082, 0], ["S", "4h", 0.0815, 0.1767, 0.5], ["S", "4h", 0.2054, 0.9285, 0.5]], "relaxed_in": "r²SCAN", "starting_structure": "a calculated one from the Alexandria database"}, "ground_state": {"method": "r²SCAN", "program": "dft", "energy_above_hull_meV_per_atom": 78, "magnetic_order": "none"}, "notes_on_the_results": {"notes": ["By Löwdin's projections, Sn's valence shell holds 1.16 s and 2.01 p electrons, of which the p orbital along the axis of Vzz holds 0.67 electrons, and the two across it 0.67 each on average. These counts move charge from anions to cations, so they compare only between sites with like neighbours, and to about 0.03 electron. In our tests an imbalance of under 0.2 electron followed the gradient poorly. In a few test crystals an s electron was worth about +3.6 mm/s of shift, and a p electron −0.4.", "The remaining notes are on the crystal's structure and ground state.", "Another structure of this formula, one from the Materials Project in space group Ima2, lies 42 meV per atom below the crystal.", "At its size, the gap in r²SCAN is typically 20 to 40% too narrow, by our tests, and can be under half the real one."]}, "run_times": {"this_property": ["r²SCAN single point with electric field gradients (24 atoms, 84 k-points): 6 s on 16 vCPUs (AMD EPYC).", "r²SCAN single point (24 atoms, 84 k-points): 11 s on 16 vCPUs (AMD EPYC).", "Together these used 4.5 vCPU-minutes."]}}